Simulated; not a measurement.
{"formula": "C13H12O2S2", "space_group": "P-1", "property": "spin–orbit splittings at the band edges", "method": {"name": "r²SCAN with spin–orbit coupling", "program": "dft", "known_error": "In our tests on 11 semiconductors with no atom heavier than tellurium, r²SCAN's split-off energies were typically 5% under the measured ones (in Carrier and Wei, arXiv:cond-mat/0403409), while its gaps are usually too narrow, and its spin splittings have had only one test against measurement (Sakano et al., arXiv:1205.3005)."}, "notes": ["The bands, and so the gap, were made self-consistent with spin–orbit coupling, with no atom moved.", "The crystal has an inversion, which with time reversal keeps every level twofold, so no band's spins are split.", "Coordinates of k are in the reciprocal axes of the conventional cell.", "The remaining notes are on the crystal's structure and ground state.", "In a crystal of molecules, the gap in r²SCAN+rVV10 was typically 35 to 45% narrower than by G₀W₀ in our tests."], "values": {"r²SCAN_gap_without_the_coupling_eV": 3.43, "r²SCAN_gap_with_the_coupling_eV": 3.43, "valence_top_at": "zone-boundary point k = (0.5, 0.5, −0.5)", "conduction_bottom_at": "near k = (−0.29, 0.29, 0.25)", "valence_spin_splitting_meV": 0, "valence_spin_splitting_coefficient_α_eV_Å": 0, "conduction_spin_splitting_meV": 0, "conduction_spin_splitting_coefficient_α_eV_Å": 0}, "structure": {"cell": {"a": 8.16, "b": 8.586, "c": 9.013, "alpha": 109.16, "beta": 100.72, "gamma": 91.17}, "sites": [["C", "2i", 0.0032, 0.1764, 0.4497], ["C", "2i", 0.0219, 0.8059, 0.8578], ["C", "2i", 0.1272, 0.1573, 0.2221], ["C", "2i", 0.1399, 0.1484, 0.3754], ["C", "2i", 0.1449, 0.787, 0.6318], ["C", "2i", 0.1598, 0.7784, 0.7849], ["C", "2i", 0.2534, 0.5542, 0.3909], ["C", "2i", 0.2925, 0.2137, 0.8355], ["C", "2i", 0.299, 0.3637, 0.8071], ["C", "2i", 0.4084, 0.6518, 0.1907], ["C", "2i", 0.4123, 0.8015, 0.1634], ["C", "2i", 0.4366, 0.1317, 0.8503], ["C", "2i", 0.4491, 0.4329, 0.7953], ["H", "2i", 0.011, 0.1712, 0.5695], ["H", "2i", 0.0308, 0.7958, 0.9758], ["H", "2i", 0.1392, 0.5029, 0.4105], ["H", "2i", 0.1859, 0.4266, 0.7967], ["H", "2i", 0.1745, 0.1622, 0.8458], ["H", "2i", 0.2357, 0.1391, 0.1667], ["H", "2i", 0.257, 0.1212, 0.4375], ["H", "2i", 0.2777, 0.7513, 0.8456], ["H", "2i", 0.2987, 0.8638, 0.1542], ["H", "2i", 0.3551, 0.4751, 0.4029], ["H", "2i", 0.4324, 0.0145, 0.871], ["H", "2i", 0.4555, 0.5508, 0.7755], ["O", "2i", 0.0846, 0.6805, 0.182], ["O", "2i", 0.4685, 0.7363, 0.6559], ["S", "2i", 0.2095, 0.5564, 0.1869], ["S", "2i", 0.324, 0.7615, 0.5391]], "relaxed_in": "r²SCAN+rVV10", "starting_structure": "a measured one from the Crystallography Open Database"}, "ground_state": {"method": "r²SCAN+rVV10", "program": "dft", "energy_above_hull_meV_per_atom": 237, "magnetic_order": "none"}, "notes_on_the_results": {"notes": ["Without the coupling, neither edge is a threefold level that lies clear of the other bands, so no split-off energy is given.", "The remaining notes are on the crystal's structure and ground state.", "Its volume ends 7% smaller than in the measured structure from which it began. The calculation leaves out thermal and zero-point expansion."]}, "run_times": {"this_property": ["r²SCAN single point, 2 runs (58 atoms): 12 s (18 k-points) and 34 s (96 k-points) on 16 vCPUs (Intel Xeon).", "r²SCAN single point with band energies, 3 runs (58 atoms, 18 k-points): from 12 s (bands at 67 k-points) to 35 s (bands at 78 k-points) on 16 vCPUs, summing to 72 s.", "r²SCAN+SOC single point with band energies (58 atoms, 18 k-points, with a search for the band edges over many further k-points): 25 s on 16 vCPUs (Intel Xeon).", "Together these used 38 vCPU-minutes."]}}